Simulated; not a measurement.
{"formula": "Ca3Au2Ge3", "space_group": "Cmcm", "property": "Bader charges", "method": {"name": "r²SCAN, with Bader's analysis of the density", "program": "our DFT code", "known_error": "In our tests on over 100 crystals, our DFT code's and VASP's mean charges of an element differed by 0.01 e in the median, and by about 0.3 e at most, in perchlorates, where our DFT code's match a calculation with all the electrons."}, "notes": ["Sites are numbered by element in the order of the structure's list, and are given only where an element's atoms differ by 0.05 e or more.", "A Bader charge is not an oxidation state: in a salt it's usually smaller, and in an alloy it also counts how the atoms share the space.", "Our own script averages the atoms' charges, and gives any maximum of the density on a bond between two like atoms of a non-metal or metalloid to those atoms.", "Electrons between the atoms, as in an electride, count as an atom's unless the density has a maximum there.", "The values leave out spin–orbit coupling."], "values": {"mean_charges_e": {"Ca": 1.4, "Au": -1.12, "Ge": -0.65}, "charges_of_unlike_sites_e": {"Ge1": -1.16, "Ge2": -0.4}, "mean_basin_volumes_Å3": {"Ca": 14.1, "Au": 28.3, "Ge": 26.0}}, "structure": {"cell": {"a": 4.447, "b": 10.701, "c": 14.859}, "sites": [["Ca", "4c", 0, 0.1225, 0.25], ["Ca", "8f", 0, 0.3978, 0.1097], ["Au", "8f", 0, 0.3107, 0.6041], ["Ge", "4c", 0, 0.8297, 0.25], ["Ge", "8f", 0, 0.1061, 0.0357]], "relaxed_in": "r²SCAN", "starting_structure": "a calculated one from the Alexandria database"}, "ground_state": {"method": "r²SCAN", "program": "our DFT code", "energy_above_hull_meV_per_atom": 30, "magnetic_order": "none"}, "run_times": {"this_property": ["Our DFT code, r²SCAN single point with Bader charges (16 atoms, 288 k-points): 19 s on 16 vCPUs (AMD EPYC)."]}}